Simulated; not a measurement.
{"material": "amorphous Sc₀.₉La₀.₁O₁.₅ on GaN", "family": "amorphous insulators on GaN and silicon carbide", "design": {"channel": "GaN", "host": "Sc", "guest": "La", "share": 0.1, "nitrogen": 0}, "what": "one periodic stack of amorphous Sc₀.₉La₀.₁O₁.₅ and GaN(0001), with two interfaces", "formula": "Ga120La4Sc40H18N120O75", "method": "Quenched from the melt with the learned potential PET-MAD, and partly relaxed in r²SCAN with the channel's inner planes held. The barriers use this stack's line-up, HSE06 edges for the channel, and dielectric-dependent PBE0 edges for the vibrating glass. The channel is two mirrored halves, whose backs are capped with hydrogen and face each other across a gap.", "check_against_measurements": {"summary": "Barriers for holes were compared with 18 photoemission values from three groups, mostly of simple oxides on GaN. A change of insulator within one group's values was 0.63 eV off, against 1.03 eV for predicting no change, but among the metal oxides alone it was hardly better than predicting no change. Barriers for electrons failed the same check (1.6 eV off, no better than no change), and oxynitrides, the interface's own dipole and the other properties are unchecked.", "properties": {"barrier for holes": {"bar": "missed, with an error in a change of 0.63 eV, where 0.5 was allowed and predicting no change gives 1.03", "least_change_taken_as_resolved": "0.65 eV"}}, "failed": {"barrier for electrons": "an error in a change of 1.63 eV, against a bar of 0.50 and 1.60 for predicting no change"}}, "known_limit": "Against 12 measured cases on GaN and SiC, ten of this method's conduction edges were within about 0.8 eV, as often high as low. MgO's was about 3 eV too low, and that of an oxide of Al and Ti 1.5 eV too high. So a change in the barrier for electrons between insulators was no better than predicting none.", "caveats": ["By our own rule, a cell is partly crystallised if its cations' strongest Bragg peak is over half a perfect crystal's. Glassy ones have 0.15 to 0.4 of it, and some lie between.", "The hybrid's gaps of these glasses can miss those of real films by about 2 eV either way. Silica's is 9.9 eV against a measured 8.9 (Afanas'ev and Stesmans, 2000), and MgO's barriers on GaN are 2.3 eV for holes and 0.1 for electrons, against a measured 1.2 and 2.8 (Supardan and colleagues, 2019)."], "quench_ps": 13.8, "partly_crystallised": false, "strongest_bragg_peak_of_the_cations": 0.234, "barriers_ev": {"electrons": 1.758, "holes": 0.968}, "r2scan_gap_at_one_k_point_ev": 2.388, "largest_force_left_ev_angstrom": 0.086, "structure_from_learned_potential": {"lattice_angstrom": [[9.567, 5.524, 0.0], [-9.567, 5.524, 0.0], [0.0, 0.0, 47.08]], "sites_fractional": [["Ga", 0.0074, 0.5006, 0.5975], ["Ga", 0.1707, 0.8321, 0.5965], ["Ga", 0.0046, 0.0002, 0.596], ["Ga", 0.1717, 0.3327, 0.5972], ["Ga", 0.3377, 0.6654, 0.5978], ["Ga", 0.3375, 0.1649, 0.5967], ["Ga", 0.5053, 0.4995, 0.5968], ["Ga", 0.6721, 0.8315, 0.5963], ["Ga", 0.5034, 0.9979, 0.5941], ["Ga", 0.6719, 0.3345, 0.5954], ["Ga", 0.8389, 0.6654, 0.5961], ["Ga", 0.8403, 0.1654, 0.5964], ["N", 0.1729, 0.667, 0.5828], ["N", 0.3358, 0.999, 0.5821], ["N", 0.1714, 0.1669, 0.5829], ["N", 0.3376, 0.4986, 0.5832], ["N", 0.5039, 0.8303, 0.5828], ["N", 0.5035, 0.3321, 0.5827], ["N", 0.6714, 0.6639, 0.5824], ["N", 0.8365, 0.9988, 0.5822], ["N", 0.6732, 0.1671, 0.5826], ["N", 0.8405, 0.4999, 0.5827], ["N", 0.0042, 0.8331, 0.5827], ["N", 0.0054, 0.3334, 0.5832], ["Ga", 0.1677, 0.6667, 0.5413], ["Ga", 0.333, 0.9999, 0.5408], ["Ga", 0.1674, 0.167, 0.5412], ["Ga", 0.3338, 0.4998, 0.5414], ["Ga", 0.5002, 0.832, 0.5411], ["Ga", 0.5001, 0.3332, 0.5411], ["Ga", 0.6671, 0.666, 0.541], ["Ga", 0.8335, 0.9998, 0.5409], ["Ga", 0.668, 0.1671, 0.5409], ["Ga", 0.8348, 0.5003, 0.5411], ["Ga", 0.0006, 0.8333, 0.5411], ["Ga", 0.0009, 0.3337, 0.5414], ["N", 0.0, 0.5, 0.5272], ["N", 0.1667, 0.8333, 0.5272], ["N", 0.0, 0.0, 0.5272], ["N", 0.1667, 0.3333, 0.5272], ["N", 0.3333, 0.6667, 0.5272], ["N", 0.3333, 0.1667, 0.5272], ["N", 0.5, 0.5, 0.5272], ["N", 0.6667, 0.8333, 0.5272], ["N", 0.5, 0.0, 0.5272], ["N", 0.6667, 0.3333, 0.5272], ["N", 0.8333, 0.6667, 0.5272], ["N", 0.8333, 0.1667, 0.5272], ["Ga", 0.0, 0.5, 0.4856], ["Ga", 0.1667, 0.8333, 0.4856], ["Ga", 0.0, 0.0, 0.4856], ["Ga", 0.1667, 0.3333, 0.4856], ["Ga", 0.3333, 0.6667, 0.4856], ["Ga", 0.3333, 0.1667, 0.4856], ["Ga", 0.5, 0.5, 0.4856], ["Ga", 0.6667, 0.8333, 0.4856], ["Ga", 0.5, 0.0, 0.4856], ["Ga", 0.6667, 0.3333, 0.4856], ["Ga", 0.8333, 0.6667, 0.4856], ["Ga", 0.8333, 0.1667, 0.4856], ["N", 0.1667, 0.6667, 0.472], ["N", 0.3333, 1.0, 0.472], ["N", 0.1667, 0.1667, 0.472], ["N", 0.3333, 0.5, 0.472], ["N", 0.5, 0.8333, 0.472], ["N", 0.5, 0.3333, 0.472], ["N", 0.6667, 0.6667, 0.472], ["N", 0.8333, 1.0, 0.472], ["N", 0.6667, 0.1667, 0.472], ["N", 0.8333, 0.5, 0.472], ["N", 0.0, 0.8333, 0.472], ["N", 1.0, 0.3333, 0.472], ["Ga", 0.1667, 0.6667, 0.4305], ["Ga", 0.3333, 1.0, 0.4305], ["Ga", 0.1667, 0.1667, 0.4305], ["Ga", 0.3333, 0.5, 0.4305], ["Ga", 0.5, 0.8333, 0.4305], ["Ga", 0.5, 0.3333, 0.4305], ["Ga", 0.6667, 0.6667, 0.4305], ["Ga", 0.8333, 1.0, 0.4305], ["Ga", 0.6667, 0.1667, 0.4305], ["Ga", 0.8333, 0.5, 0.4305], ["Ga", 0.0, 0.8333, 0.4305], ["Ga", 1.0, 0.3333, 0.4305], ["N", 0.0, 0.5, 0.4169], ["N", 0.1667, 0.8333, 0.4169], ["N", 0.0, 0.0, 0.4169], ["N", 0.1667, 0.3333, 0.4169], ["N", 0.3333, 0.6667, 0.4169], ["N", 0.3333, 0.1667, 0.4169], ["N", 0.5, 0.5, 0.4169], ["N", 0.6667, 0.8333, 0.4169], ["N", 0.5, 0.0, 0.4169], ["N", 0.6667, 0.3333, 0.4169], ["N", 0.8333, 0.6667, 0.4169], ["N", 0.8333, 0.1667, 0.4169], ["Ga", 0.0, 0.5, 0.3753], ["Ga", 0.1667, 0.8333, 0.3753], ["Ga", 0.0, 0.0, 0.3753], ["Ga", 0.1667, 0.3333, 0.3753], ["Ga", 0.3333, 0.6667, 0.3753], ["Ga", 0.3333, 0.1667, 0.3753], ["Ga", 0.5, 0.5, 0.3753], ["Ga", 0.6667, 0.8333, 0.3753], ["Ga", 0.5, 0.0, 0.3753], ["Ga", 0.6667, 0.3333, 0.3753], ["Ga", 0.8333, 0.6667, 0.3753], ["Ga", 0.8333, 0.1667, 0.3753], ["N", 0.1667, 0.6667, 0.3617], ["N", 0.3333, 1.0, 0.3617], ["N", 0.1667, 0.1667, 0.3617], ["N", 0.3333, 0.5, 0.3617], ["N", 0.5, 0.8333, 0.3617], ["N", 0.5, 0.3333, 0.3617], ["N", 0.6667, 0.6667, 0.3617], ["N", 0.8333, 1.0, 0.3617], ["N", 0.6667, 0.1667, 0.3617], ["N", 0.8333, 0.5, 0.3617], ["N", 0.0, 0.8333, 0.3617], ["N", 1.0, 0.3333, 0.3617], ["H", 0.3333, 1.0, 0.34], ["H", 0.1667, 0.1667, 0.34], ["H", 0.3333, 0.5, 0.34], ["H", 0.5, 0.8333, 0.34], ["H", 0.6667, 0.6667, 0.34], ["H", 0.6667, 0.1667, 0.34], ["H", 0.8333, 0.5, 0.34], ["H", 0.0, 0.8333, 0.34], ["H", 1.0, 0.3333, 0.34], ["Ga", 0.9975, 0.4964, 0.9996], ["Ga", 0.1675, 0.8317, 0.9985], ["Ga", 0.0006, 0.0006, 0.9995], ["Ga", 0.1628, 0.3316, 0.9999], ["Ga", 0.3296, 0.6653, 1.0], ["Ga", 0.3305, 0.163, 0.9999], ["Ga", 0.5002, 0.4989, 0.0009], ["Ga", 0.6662, 0.832, 0.0016], ["Ga", 0.5015, 0.9971, 0.9984], ["Ga", 0.6651, 0.3298, 0.0003], ["Ga", 0.8342, 0.6631, 0.9991], ["Ga", 0.833, 0.1639, 0.0014], ["N", 0.1624, 0.6641, 0.0134], ["N", 0.3352, 0.9986, 0.0127], ["N", 0.1661, 0.1662, 0.0131], ["N", 0.3312, 0.4978, 0.0134], ["N", 0.4979, 0.831, 0.0133], ["N", 0.4974, 0.3295, 0.0135], ["N", 0.6685, 0.6649, 0.0134], ["N", 0.8348, 0.9986, 0.0145], ["N", 0.6646, 0.1634, 0.0134], ["N", 0.8315, 0.4976, 0.0134], ["N", 0.0003, 0.8322, 0.0123], ["N", 0.9987, 0.332, 0.0139], ["Ga", 0.166, 0.6664, 0.0549], ["Ga", 0.3338, 0.9996, 0.0546], ["Ga", 0.1667, 0.1667, 0.055], ["Ga", 0.3329, 0.4997, 0.055], ["Ga", 0.4995, 0.8333, 0.0551], ["Ga", 0.4996, 0.3326, 0.0551], ["Ga", 0.6674, 0.6664, 0.0552], ["Ga", 0.8342, 0.0001, 0.0556], ["Ga", 0.666, 0.1659, 0.0551], ["Ga", 0.8334, 0.5, 0.055], ["Ga", 0.0003, 0.8332, 0.0545], ["Ga", 0.0002, 0.3336, 0.0553], ["N", 0.0, 0.5, 0.0688], ["N", 0.1667, 0.8333, 0.0688], ["N", 0.0, 0.0, 0.0688], ["N", 0.1667, 0.3333, 0.0688], ["N", 0.3333, 0.6667, 0.0688], ["N", 0.3333, 0.1667, 0.0688], ["N", 0.5, 0.5, 0.0688], ["N", 0.6667, 0.8333, 0.0688], ["N", 0.5, 0.0, 0.0688], ["N", 0.6667, 0.3333, 0.0688], ["N", 0.8333, 0.6667, 0.0688], ["N", 0.8333, 0.1667, 0.0688], ["Ga", 0.0, 0.5, 0.1103], ["Ga", 0.1667, 0.8333, 0.1103], ["Ga", 0.0, 0.0, 0.1103], ["Ga", 0.1667, 0.3333, 0.1103], ["Ga", 0.3333, 0.6667, 0.1103], ["Ga", 0.3333, 0.1667, 0.1103], ["Ga", 0.5, 0.5, 0.1103], ["Ga", 0.6667, 0.8333, 0.1103], ["Ga", 0.5, 0.0, 0.1103], ["Ga", 0.6667, 0.3333, 0.1103], ["Ga", 0.8333, 0.6667, 0.1103], ["Ga", 0.8333, 0.1667, 0.1103], ["N", 0.1667, 0.6667, 0.1239], ["N", 0.3333, 1.0, 0.1239], ["N", 0.1667, 0.1667, 0.1239], ["N", 0.3333, 0.5, 0.1239], ["N", 0.5, 0.8333, 0.1239], ["N", 0.5, 0.3333, 0.1239], ["N", 0.6667, 0.6667, 0.1239], ["N", 0.8333, 1.0, 0.1239], ["N", 0.6667, 0.1667, 0.1239], ["N", 0.8333, 0.5, 0.1239], ["N", 0.0, 0.8333, 0.1239], ["N", 1.0, 0.3333, 0.1239], ["Ga", 0.1667, 0.6667, 0.1655], ["Ga", 0.3333, 1.0, 0.1655], ["Ga", 0.1667, 0.1667, 0.1655], ["Ga", 0.3333, 0.5, 0.1655], ["Ga", 0.5, 0.8333, 0.1655], ["Ga", 0.5, 0.3333, 0.1655], ["Ga", 0.6667, 0.6667, 0.1655], ["Ga", 0.8333, 1.0, 0.1655], ["Ga", 0.6667, 0.1667, 0.1655], ["Ga", 0.8333, 0.5, 0.1655], ["Ga", 0.0, 0.8333, 0.1655], ["Ga", 1.0, 0.3333, 0.1655], ["N", 0.0, 0.5, 0.1791], ["N", 0.1667, 0.8333, 0.1791], ["N", 0.0, 0.0, 0.1791], ["N", 0.1667, 0.3333, 0.1791], ["N", 0.3333, 0.6667, 0.1791], ["N", 0.3333, 0.1667, 0.1791], ["N", 0.5, 0.5, 0.1791], ["N", 0.6667, 0.8333, 0.1791], ["N", 0.5, 0.0, 0.1791], ["N", 0.6667, 0.3333, 0.1791], ["N", 0.8333, 0.6667, 0.1791], ["N", 0.8333, 0.1667, 0.1791], ["Ga", 0.0, 0.5, 0.2207], ["Ga", 0.1667, 0.8333, 0.2207], ["Ga", 0.0, 0.0, 0.2207], ["Ga", 0.1667, 0.3333, 0.2207], ["Ga", 0.3333, 0.6667, 0.2207], ["Ga", 0.3333, 0.1667, 0.2207], ["Ga", 0.5, 0.5, 0.2207], ["Ga", 0.6667, 0.8333, 0.2207], ["Ga", 0.5, 0.0, 0.2207], ["Ga", 0.6667, 0.3333, 0.2207], ["Ga", 0.8333, 0.6667, 0.2207], ["Ga", 0.8333, 0.1667, 0.2207], ["N", 0.1667, 0.6667, 0.2343], ["N", 0.3333, 1.0, 0.2343], ["N", 0.1667, 0.1667, 0.2343], ["N", 0.3333, 0.5, 0.2343], ["N", 0.5, 0.8333, 0.2343], ["N", 0.5, 0.3333, 0.2343], ["N", 0.6667, 0.6667, 0.2343], ["N", 0.8333, 1.0, 0.2343], ["N", 0.6667, 0.1667, 0.2343], ["N", 0.8333, 0.5, 0.2343], ["N", 0.0, 0.8333, 0.2343], ["N", 1.0, 0.3333, 0.2343], ["H", 0.3333, 1.0, 0.2559], ["H", 0.1667, 0.1667, 0.2559], ["H", 0.3333, 0.5, 0.2559], ["H", 0.5, 0.8333, 0.2559], ["H", 0.6667, 0.6667, 0.2559], ["H", 0.6667, 0.1667, 0.2559], ["H", 0.8333, 0.5, 0.2559], ["H", 0.0, 0.8333, 0.2559], ["H", 1.0, 0.3333, 0.2559], ["O", 0.0595, 0.2542, 0.906], ["O", 0.3336, 0.3395, 0.9177], ["O", 0.5063, 0.0114, 0.6332], ["Sc", 0.6738, 0.1689, 0.6514], ["La", 0.8834, 0.3281, 0.862], ["Sc", 0.0665, 0.3627, 0.8025], ["O", 0.3165, 0.4519, 0.7426], ["O", 0.4288, 0.2931, 0.7447], ["Sc", 0.3415, 0.3536, 0.7817], ["O", 0.1311, 0.6167, 0.6908], ["O", 0.8049, 0.6128, 0.7813], ["O", 0.7778, 0.9069, 0.9113], ["Sc", 0.9991, 0.1592, 0.6601], ["Sc", 0.1867, 0.7799, 0.7254], ["O", 0.3722, 0.2633, 0.8604], ["O", 0.3517, 0.7822, 0.7472], ["O", 0.0391, 0.5223, 0.6362], ["Sc", 0.5084, 0.9425, 0.7731], ["Sc", 0.0098, 0.0351, 0.7734], ["O", 0.323, 0.1561, 0.9592], ["O", 0.5301, 0.5452, 0.7823], ["O", 0.0762, 0.324, 0.8447], ["O", 0.6508, 0.4479, 0.9095], ["O", 0.6704, 0.4869, 0.7306], ["Sc", 0.3424, 0.9946, 0.6557], ["O", 0.5713, 0.8116, 0.7902], ["O", 0.2832, 0.5593, 0.906], ["La", 0.1656, 0.6652, 0.9264], ["Sc", 0.1822, 0.5059, 0.6617], ["Sc", 0.7997, 0.2052, 0.7583], ["O", 0.5125, 0.4942, 0.6366], ["O", 0.9908, 0.0032, 0.6349], ["O", 0.4771, 0.2867, 0.798], ["Sc", 0.8098, 0.4879, 0.9373], ["O", 0.1502, 0.3293, 0.9595], ["O", 0.8306, 0.1583, 0.9623], ["Sc", 0.1546, 0.169, 0.9333], ["Sc", 0.8503, 0.8334, 0.6574], ["Sc", 0.9229, 0.5198, 0.7791], ["O", 0.5127, 0.3614, 0.6858], ["O", 0.6596, 0.3392, 0.9609], ["O", 0.0048, 0.0048, 0.9593], ["Sc", 0.9051, 0.0661, 0.8877], ["Sc", 0.495, 0.9561, 0.7102], ["La", 0.2613, 0.3928, 0.8734], ["O", 0.5764, 0.6913, 0.7377], ["O", 0.6868, 0.6697, 0.685], ["O", 0.3036, 0.9031, 0.694], ["O", 0.8416, 0.664, 0.9581], ["O", 0.8825, 0.9865, 0.6869], ["O", 0.7352, 0.336, 0.7796], ["O", 0.1932, 0.8424, 0.9598], ["O", 0.8435, 0.1656, 0.6365], ["Sc", 0.8447, 0.6607, 0.7176], ["Sc", 0.711, 0.8677, 0.715], ["O", 0.6715, 0.9956, 0.7387], ["O", 0.936, 0.4588, 0.9072], ["Sc", 0.7177, 0.7365, 0.7751], ["O", 0.5536, 0.8383, 0.6881], ["O", 0.9314, 0.1573, 0.7886], ["O", 0.4026, 0.0107, 0.7986], ["O", 0.348, 0.6506, 0.637], ["Sc", 0.6822, 0.4929, 0.6601], ["Sc", 0.9537, 0.3074, 0.9341], ["O", 0.5497, 0.1246, 0.6847], ["Sc", 0.7693, 0.9984, 0.8128], ["Sc", 0.4114, 0.6361, 0.7673], ["Sc", 0.0251, 0.6702, 0.6609], ["Sc", 0.495, 0.498, 0.7179], ["O", 0.4932, 0.4913, 0.9616], ["O", 0.5134, 0.9966, 0.9577], ["O", 0.8582, 0.8916, 0.7991], ["O", 0.9941, 0.8087, 0.6882], ["O", 0.0936, 0.0435, 0.8959], ["Sc", 0.1669, 0.3139, 0.7164], ["Sc", 0.5807, 0.1959, 0.8107], ["Sc", 0.6253, 0.4352, 0.7724], ["O", 0.6743, 0.0932, 0.7947], ["O", 0.3389, 0.1602, 0.6364], ["O", 0.1999, 0.1474, 0.7882], ["Sc", 0.5162, 0.6824, 0.6605], ["O", 0.8201, 0.0729, 0.8514], ["O", 0.0376, 0.3363, 0.6894], ["O", 0.9899, 0.6246, 0.738], ["O", 0.9916, 0.3931, 0.7567], ["O", 0.2697, 0.4791, 0.7966], ["O", 0.0481, 0.139, 0.7366], ["O", 0.7676, 0.2842, 0.7214], ["O", 0.6502, 0.2599, 0.8503], ["Sc", 0.6882, 0.0092, 0.9378], ["O", 0.3121, 0.6487, 0.9613], ["O", 0.687, 0.8499, 0.9627], ["O", 0.8501, 0.6635, 0.6361], ["O", 0.1772, 0.8359, 0.636], ["O", 0.2665, 0.8816, 0.9032], ["Sc", 0.0546, 0.9924, 0.7112], ["O", 0.8479, 0.5216, 0.6855], ["Sc", 0.5504, 0.31, 0.8787], ["Sc", 0.9556, 0.4472, 0.713], ["Sc", 0.3343, 0.0938, 0.7668], ["Sc", 0.4922, 0.3328, 0.9391], ["O", 0.1725, 0.3276, 0.6374], ["Sc", 0.3321, 0.4976, 0.9424], ["Sc", 0.8374, 0.837, 0.9434], ["O", 0.9746, 0.4679, 0.8157], ["O", 0.1778, 0.179, 0.6867], ["O", 0.9768, 0.4799, 0.9602], ["O", 0.6791, 0.8091, 0.635], ["O", 0.1658, 0.9489, 0.7425], ["O", 0.4873, 0.0826, 0.743], ["La", 0.2537, 0.0268, 0.871], ["Sc", 0.3458, 0.3207, 0.6598], ["O", 0.3497, 0.4882, 0.6845], ["Sc", 0.3531, 0.0017, 0.9385], ["Sc", 0.5755, 0.2659, 0.7172], ["O", 0.6815, 0.3381, 0.6351], ["O", 0.8632, 0.8425, 0.739], ["O", 0.4417, 0.1587, 0.907], ["O", 0.7941, 0.1588, 0.9075]]}, "structure_after_r2scan": {"lattice_angstrom": [[9.567, 5.524, 0.0], [-9.567, 5.524, 0.0], [0.0, 0.0, 47.08]], "sites_fractional": [["Ga", 0.0038, 0.5026, 0.5973], ["Ga", 0.1673, 0.8335, 0.5964], ["Ga", 0.0011, 0.002, 0.596], ["Ga", 0.1677, 0.3344, 0.5969], ["Ga", 0.334, 0.6669, 0.5974], ["Ga", 0.3343, 0.1668, 0.5965], ["Ga", 0.5016, 0.5013, 0.5964], ["Ga", 0.6685, 0.8329, 0.5959], ["Ga", 0.5, 0.9994, 0.594], ["Ga", 0.6685, 0.3363, 0.5954], ["Ga", 0.8354, 0.6674, 0.5958], ["Ga", 0.8359, 0.1669, 0.5963], ["N", 0.1698, 0.6686, 0.5826], ["N", 0.3327, 0.0006, 0.5821], ["N", 0.1682, 0.1685, 0.5828], ["N", 0.3342, 0.5002, 0.583], ["N", 0.5008, 0.832, 0.5827], ["N", 0.5005, 0.3339, 0.5826], ["N", 0.6684, 0.6657, 0.5822], ["N", 0.8333, 0.0006, 0.5822], ["N", 0.6696, 0.1688, 0.5825], ["N", 0.8372, 0.5017, 0.5827], ["N", 0.0012, 0.8349, 0.5827], ["N", 0.0017, 0.3349, 0.5831], ["Ga", 0.1674, 0.667, 0.5413], ["Ga", 0.3326, 0.0001, 0.5408], ["Ga", 0.1669, 0.1672, 0.5412], ["Ga", 0.3334, 0.5, 0.5414], ["Ga", 0.4998, 0.8324, 0.5411], ["Ga", 0.4998, 0.3335, 0.5411], ["Ga", 0.6669, 0.6663, 0.5409], ["Ga", 0.8332, 0.0001, 0.5409], ["Ga", 0.6676, 0.1673, 0.5409], ["Ga", 0.8344, 0.5005, 0.5411], ["Ga", 0.0003, 0.8336, 0.5411], ["Ga", 0.0005, 0.3339, 0.5414], ["N", 0.0, 0.5, 0.5272], ["N", 0.1667, 0.8333, 0.5272], ["N", 0.0, 0.0, 0.5272], ["N", 0.1667, 0.3333, 0.5272], ["N", 0.3333, 0.6667, 0.5272], ["N", 0.3333, 0.1667, 0.5272], ["N", 0.5, 0.5, 0.5272], ["N", 0.6667, 0.8333, 0.5272], ["N", 0.5, 0.0, 0.5272], ["N", 0.6667, 0.3333, 0.5272], ["N", 0.8333, 0.6667, 0.5272], ["N", 0.8333, 0.1667, 0.5272], ["Ga", 0.0, 0.5, 0.4856], ["Ga", 0.1667, 0.8333, 0.4856], ["Ga", 0.0, 0.0, 0.4856], ["Ga", 0.1667, 0.3333, 0.4856], ["Ga", 0.3333, 0.6667, 0.4856], ["Ga", 0.3333, 0.1667, 0.4856], ["Ga", 0.5, 0.5, 0.4856], ["Ga", 0.6667, 0.8333, 0.4856], ["Ga", 0.5, 0.0, 0.4856], ["Ga", 0.6667, 0.3333, 0.4856], ["Ga", 0.8333, 0.6667, 0.4856], ["Ga", 0.8333, 0.1667, 0.4856], ["N", 0.1667, 0.6667, 0.472], ["N", 0.3333, 1.0, 0.472], ["N", 0.1667, 0.1667, 0.472], ["N", 0.3333, 0.5, 0.472], ["N", 0.5, 0.8333, 0.472], ["N", 0.5, 0.3333, 0.472], ["N", 0.6667, 0.6667, 0.472], ["N", 0.8333, 1.0, 0.472], ["N", 0.6667, 0.1667, 0.472], ["N", 0.8333, 0.5, 0.472], ["N", 0.0, 0.8333, 0.472], ["N", 1.0, 0.3333, 0.472], ["Ga", 0.1667, 0.6667, 0.4305], ["Ga", 0.3333, 1.0, 0.4305], ["Ga", 0.1667, 0.1667, 0.4305], ["Ga", 0.3333, 0.5, 0.4305], ["Ga", 0.5, 0.8333, 0.4305], ["Ga", 0.5, 0.3333, 0.4305], ["Ga", 0.6667, 0.6667, 0.4305], ["Ga", 0.8333, 1.0, 0.4305], ["Ga", 0.6667, 0.1667, 0.4305], ["Ga", 0.8333, 0.5, 0.4305], ["Ga", 0.0, 0.8333, 0.4305], ["Ga", 1.0, 0.3333, 0.4305], ["N", 0.0, 0.5, 0.4169], ["N", 0.1667, 0.8333, 0.4169], ["N", 0.0, 0.0, 0.4169], ["N", 0.1667, 0.3333, 0.4169], ["N", 0.3333, 0.6667, 0.4169], ["N", 0.3333, 0.1667, 0.4169], ["N", 0.5, 0.5, 0.4169], ["N", 0.6667, 0.8333, 0.4169], ["N", 0.5, 0.0, 0.4169], ["N", 0.6667, 0.3333, 0.4169], ["N", 0.8333, 0.6667, 0.4169], ["N", 0.8333, 0.1667, 0.4169], ["Ga", 0.0, 0.5, 0.3753], ["Ga", 0.1667, 0.8333, 0.3753], ["Ga", 0.0, 0.0, 0.3753], ["Ga", 0.1667, 0.3333, 0.3753], ["Ga", 0.3333, 0.6667, 0.3753], ["Ga", 0.3333, 0.1667, 0.3753], ["Ga", 0.5, 0.5, 0.3753], ["Ga", 0.6667, 0.8333, 0.3753], ["Ga", 0.5, 0.0, 0.3753], ["Ga", 0.6667, 0.3333, 0.3753], ["Ga", 0.8333, 0.6667, 0.3753], ["Ga", 0.8333, 0.1667, 0.3753], ["N", 0.1667, 0.6667, 0.3617], ["N", 0.3333, 1.0, 0.3617], ["N", 0.1667, 0.1667, 0.3617], ["N", 0.3333, 0.5, 0.3617], ["N", 0.5, 0.8333, 0.3617], ["N", 0.5, 0.3333, 0.3617], ["N", 0.6667, 0.6667, 0.3617], ["N", 0.8333, 1.0, 0.3617], ["N", 0.6667, 0.1667, 0.3617], ["N", 0.8333, 0.5, 0.3617], ["N", 0.0, 0.8333, 0.3617], ["N", 1.0, 0.3333, 0.3617], ["H", 0.3333, 1.0, 0.34], ["H", 0.1667, 0.1667, 0.34], ["H", 0.3333, 0.5, 0.34], ["H", 0.5, 0.8333, 0.34], ["H", 0.6667, 0.6667, 0.34], ["H", 0.6667, 0.1667, 0.34], ["H", 0.8333, 0.5, 0.34], ["H", 0.0, 0.8333, 0.34], ["H", 1.0, 0.3333, 0.34], ["Ga", 0.9964, 0.4977, 0.9993], ["Ga", 0.1669, 0.8327, 0.9987], ["Ga", 0.9999, 0.0017, 0.9996], ["Ga", 0.1625, 0.3331, 0.9996], ["Ga", 0.3292, 0.666, 0.9998], ["Ga", 0.3297, 0.1642, 0.9999], ["Ga", 0.4994, 0.4998, 0.0007], ["Ga", 0.666, 0.8337, 0.0015], ["Ga", 0.5009, 0.9987, 0.9985], ["Ga", 0.6646, 0.3315, 0.0001], ["Ga", 0.8335, 0.6652, 0.9987], ["Ga", 0.8327, 0.1652, 0.0011], ["N", 0.1621, 0.6648, 0.0134], ["N", 0.3347, 1.0, 0.0129], ["N", 0.1655, 0.1675, 0.0132], ["N", 0.3309, 0.4988, 0.0135], ["N", 0.4975, 0.8323, 0.0133], ["N", 0.497, 0.3307, 0.0135], ["N", 0.6678, 0.6661, 0.0133], ["N", 0.8346, 0.0002, 0.0145], ["N", 0.6647, 0.1651, 0.0133], ["N", 0.8309, 0.4996, 0.0133], ["N", 0.9996, 0.8334, 0.0124], ["N", 0.9983, 0.3334, 0.0138], ["Ga", 0.1658, 0.6664, 0.0547], ["Ga", 0.3338, 0.9999, 0.0546], ["Ga", 0.1665, 0.167, 0.0549], ["Ga", 0.3328, 0.4998, 0.0549], ["Ga", 0.4993, 0.8334, 0.0549], ["Ga", 0.4995, 0.3327, 0.055], ["Ga", 0.6673, 0.6665, 0.055], ["Ga", 0.8341, 0.0003, 0.0555], ["Ga", 0.6659, 0.1662, 0.0549], ["Ga", 0.8333, 0.5003, 0.0548], ["Ga", 0.0, 0.8332, 0.0544], ["Ga", 0.0001, 0.3338, 0.0551], ["N", 0.0, 0.5, 0.0688], ["N", 0.1667, 0.8333, 0.0688], ["N", 0.0, 0.0, 0.0688], ["N", 0.1667, 0.3333, 0.0688], ["N", 0.3333, 0.6667, 0.0688], ["N", 0.3333, 0.1667, 0.0688], ["N", 0.5, 0.5, 0.0688], ["N", 0.6667, 0.8333, 0.0688], ["N", 0.5, 0.0, 0.0688], ["N", 0.6667, 0.3333, 0.0688], ["N", 0.8333, 0.6667, 0.0688], ["N", 0.8333, 0.1667, 0.0688], ["Ga", 0.0, 0.5, 0.1103], ["Ga", 0.1667, 0.8333, 0.1103], ["Ga", 0.0, 0.0, 0.1103], ["Ga", 0.1667, 0.3333, 0.1103], ["Ga", 0.3333, 0.6667, 0.1103], ["Ga", 0.3333, 0.1667, 0.1103], ["Ga", 0.5, 0.5, 0.1103], ["Ga", 0.6667, 0.8333, 0.1103], ["Ga", 0.5, 0.0, 0.1103], ["Ga", 0.6667, 0.3333, 0.1103], ["Ga", 0.8333, 0.6667, 0.1103], ["Ga", 0.8333, 0.1667, 0.1103], ["N", 0.1667, 0.6667, 0.1239], ["N", 0.3333, 1.0, 0.1239], ["N", 0.1667, 0.1667, 0.1239], ["N", 0.3333, 0.5, 0.1239], ["N", 0.5, 0.8333, 0.1239], ["N", 0.5, 0.3333, 0.1239], ["N", 0.6667, 0.6667, 0.1239], ["N", 0.8333, 1.0, 0.1239], ["N", 0.6667, 0.1667, 0.1239], ["N", 0.8333, 0.5, 0.1239], ["N", 0.0, 0.8333, 0.1239], ["N", 1.0, 0.3333, 0.1239], ["Ga", 0.1667, 0.6667, 0.1655], ["Ga", 0.3333, 1.0, 0.1655], ["Ga", 0.1667, 0.1667, 0.1655], ["Ga", 0.3333, 0.5, 0.1655], ["Ga", 0.5, 0.8333, 0.1655], ["Ga", 0.5, 0.3333, 0.1655], ["Ga", 0.6667, 0.6667, 0.1655], ["Ga", 0.8333, 1.0, 0.1655], ["Ga", 0.6667, 0.1667, 0.1655], ["Ga", 0.8333, 0.5, 0.1655], ["Ga", 0.0, 0.8333, 0.1655], ["Ga", 1.0, 0.3333, 0.1655], ["N", 0.0, 0.5, 0.1791], ["N", 0.1667, 0.8333, 0.1791], ["N", 0.0, 0.0, 0.1791], ["N", 0.1667, 0.3333, 0.1791], ["N", 0.3333, 0.6667, 0.1791], ["N", 0.3333, 0.1667, 0.1791], ["N", 0.5, 0.5, 0.1791], ["N", 0.6667, 0.8333, 0.1791], ["N", 0.5, 0.0, 0.1791], ["N", 0.6667, 0.3333, 0.1791], ["N", 0.8333, 0.6667, 0.1791], ["N", 0.8333, 0.1667, 0.1791], ["Ga", 0.0, 0.5, 0.2207], ["Ga", 0.1667, 0.8333, 0.2207], ["Ga", 0.0, 0.0, 0.2207], ["Ga", 0.1667, 0.3333, 0.2207], ["Ga", 0.3333, 0.6667, 0.2207], ["Ga", 0.3333, 0.1667, 0.2207], ["Ga", 0.5, 0.5, 0.2207], ["Ga", 0.6667, 0.8333, 0.2207], ["Ga", 0.5, 0.0, 0.2207], ["Ga", 0.6667, 0.3333, 0.2207], ["Ga", 0.8333, 0.6667, 0.2207], ["Ga", 0.8333, 0.1667, 0.2207], ["N", 0.1667, 0.6667, 0.2343], ["N", 0.3333, 1.0, 0.2343], ["N", 0.1667, 0.1667, 0.2343], ["N", 0.3333, 0.5, 0.2343], ["N", 0.5, 0.8333, 0.2343], ["N", 0.5, 0.3333, 0.2343], ["N", 0.6667, 0.6667, 0.2343], ["N", 0.8333, 1.0, 0.2343], ["N", 0.6667, 0.1667, 0.2343], ["N", 0.8333, 0.5, 0.2343], ["N", 0.0, 0.8333, 0.2343], ["N", 1.0, 0.3333, 0.2343], ["H", 0.3333, 1.0, 0.2559], ["H", 0.1667, 0.1667, 0.2559], ["H", 0.3333, 0.5, 0.2559], ["H", 0.5, 0.8333, 0.2559], ["H", 0.6667, 0.6667, 0.2559], ["H", 0.6667, 0.1667, 0.2559], ["H", 0.8333, 0.5, 0.2559], ["H", 0.0, 0.8333, 0.2559], ["H", 1.0, 0.3333, 0.2559], ["O", 0.0526, 0.2524, 0.9065], ["O", 0.3285, 0.3377, 0.9173], ["O", 0.5005, 0.0156, 0.633], ["Sc", 0.665, 0.172, 0.6518], ["La", 0.8662, 0.3293, 0.8616], ["Sc", 0.0465, 0.3638, 0.8015], ["O", 0.3029, 0.4563, 0.7413], ["O", 0.4139, 0.2976, 0.7434], ["Sc", 0.3224, 0.3563, 0.7798], ["O", 0.1175, 0.6195, 0.6906], ["O", 0.7847, 0.6131, 0.7818], ["O", 0.7695, 0.911, 0.9115], ["Sc", 0.989, 0.1626, 0.6596], ["Sc", 0.1711, 0.7811, 0.7245], ["O", 0.3532, 0.2554, 0.8602], ["O", 0.3379, 0.7858, 0.7461], ["O", 0.0288, 0.5251, 0.6361], ["Sc", 0.4901, 0.9441, 0.7728], ["Sc", 0.9887, 0.0363, 0.7719], ["O", 0.3199, 0.156, 0.9595], ["O", 0.5106, 0.5469, 0.7819], ["O", 0.0606, 0.3273, 0.8444], ["O", 0.6438, 0.4444, 0.9092], ["O", 0.6576, 0.4903, 0.7303], ["Sc", 0.3362, 0.9993, 0.6555], ["O", 0.5529, 0.8127, 0.7895], ["O", 0.2769, 0.5581, 0.9057], ["La", 0.1617, 0.664, 0.9266], ["Sc", 0.1716, 0.5097, 0.6614], ["Sc", 0.7798, 0.2061, 0.7579], ["O", 0.504, 0.4975, 0.6361], ["O", 0.983, 0.0061, 0.6348], ["O", 0.4551, 0.2864, 0.7968], ["Sc", 0.8041, 0.4902, 0.9368], ["O", 0.1493, 0.3303, 0.9595], ["O", 0.8288, 0.1601, 0.9621], ["Sc", 0.1476, 0.1695, 0.9333], ["Sc", 0.8403, 0.837, 0.6571], ["Sc", 0.9019, 0.5199, 0.7787], ["O", 0.5021, 0.3665, 0.6852], ["O", 0.6567, 0.3411, 0.9609], ["O", 0.0018, 0.0067, 0.9597], ["Sc", 0.8941, 0.0689, 0.8874], ["Sc", 0.4806, 0.9575, 0.71], ["La", 0.2463, 0.3896, 0.8726], ["O", 0.5631, 0.6944, 0.7372], ["O", 0.6755, 0.6733, 0.6848], ["O", 0.2903, 0.9039, 0.6934], ["O", 0.8371, 0.6672, 0.9579], ["O", 0.8712, 0.9897, 0.6863], ["O", 0.7142, 0.3363, 0.7787], ["O", 0.1903, 0.8415, 0.9602], ["O", 0.8342, 0.1689, 0.6363], ["Sc", 0.8307, 0.6644, 0.717], ["Sc", 0.6996, 0.8728, 0.7147], ["O", 0.6566, 0.9977, 0.7387], ["O", 0.9316, 0.4625, 0.9069], ["Sc", 0.699, 0.7375, 0.7746], ["O", 0.5435, 0.8433, 0.6877], ["O", 0.9107, 0.1581, 0.7878], ["O", 0.3832, 0.0125, 0.7974], ["O", 0.3386, 0.6532, 0.6366], ["Sc", 0.6719, 0.4962, 0.6594], ["Sc", 0.948, 0.31, 0.9336], ["O", 0.5331, 0.1257, 0.684], ["Sc", 0.7515, 0.0005, 0.8124], ["Sc", 0.3936, 0.6388, 0.7661], ["Sc", 0.0155, 0.675, 0.6604], ["Sc", 0.4827, 0.5028, 0.7169], ["O", 0.488, 0.4887, 0.9617], ["O", 0.51, 0.9992, 0.9581], ["O", 0.8399, 0.8937, 0.7987], ["O", 0.9818, 0.8112, 0.6879], ["O", 0.0755, 0.0354, 0.897], ["Sc", 0.1547, 0.3163, 0.7153], ["Sc", 0.5605, 0.1973, 0.8099], ["Sc", 0.6055, 0.4366, 0.7718], ["O", 0.6548, 0.0945, 0.7947], ["O", 0.3318, 0.1642, 0.6361], ["O", 0.1803, 0.1511, 0.7858], ["Sc", 0.5066, 0.6867, 0.6601], ["O", 0.8059, 0.0743, 0.8513], ["O", 0.0261, 0.3402, 0.6887], ["O", 0.9737, 0.6266, 0.7379], ["O", 0.9711, 0.3945, 0.7571], ["O", 0.2484, 0.4808, 0.7946], ["O", 0.0312, 0.142, 0.7353], ["O", 0.7526, 0.2854, 0.7204], ["O", 0.6325, 0.2603, 0.8498], ["Sc", 0.684, 0.0111, 0.9378], ["O", 0.3108, 0.6474, 0.9613], ["O", 0.6869, 0.8537, 0.9629], ["O", 0.8414, 0.6669, 0.6359], ["O", 0.1702, 0.8387, 0.6358], ["O", 0.2577, 0.8786, 0.9037], ["Sc", 0.0443, 0.9969, 0.7102], ["O", 0.8361, 0.5256, 0.6853], ["Sc", 0.5332, 0.3074, 0.8785], ["Sc", 0.9405, 0.4501, 0.7125], ["Sc", 0.3181, 0.0978, 0.7657], ["Sc", 0.4874, 0.3308, 0.9391], ["O", 0.1639, 0.3311, 0.6371], ["Sc", 0.3301, 0.4976, 0.9417], ["Sc", 0.836, 0.8419, 0.9426], ["O", 0.9531, 0.4671, 0.8155], ["O", 0.1676, 0.1828, 0.6861], ["O", 0.9728, 0.482, 0.9601], ["O", 0.6701, 0.8114, 0.6347], ["O", 0.1537, 0.9526, 0.7409], ["O", 0.4757, 0.0881, 0.7426], ["La", 0.237, 0.0203, 0.8717], ["Sc", 0.3359, 0.3243, 0.659], ["O", 0.3398, 0.4923, 0.6837], ["Sc", 0.3476, 0.0012, 0.9387], ["Sc", 0.5613, 0.2693, 0.7165], ["O", 0.673, 0.3403, 0.635], ["O", 0.85, 0.8468, 0.7389], ["O", 0.4329, 0.1572, 0.9073], ["O", 0.7881, 0.1632, 0.9075]]}, "definitions": "The barrier for holes is the channel's valence edge less the insulator's, and that for electrons is the insulator's conduction edge less the channel's. By our own rule, the glass's valence edge passes over one filled level for every 20 anions, which in oxides usually puts it 0.2 to 0.7 eV under the highest, and with nitrogen can put it further. Its conduction edge passes over up to as many empty levels that are spread over fewer than ten atoms.", "run_times": ["r²SCAN and HSE06 on the channel's crystal (4 atoms): 11 s on 16 vCPUs (Intel Xeon).", "melt, quench and vibrations of the glass with PET-MAD, 6 runs (105 atoms): 1,519 to 2,033 s each on 4 vCPUs (AMD EPYC).", "r²SCAN relaxation of the glass in the DFT code, 6 runs (105 atoms): 124 to 227 s each on 16 vCPUs (AMD EPYC).", "levels of the glass in the DFT code, once with HSE06 and twice with dielectric-dependent PBE0, 6 runs (105 atoms): 222 to 394 s each on 16 vCPUs (AMD EPYC).", "melt and quench of the insulator on the channel with PET-MAD, 10 runs (287 atoms): 1,074 to 1,671 s each on 16 vCPUs (AMD EPYC, Intel Xeon).", "r²SCAN relaxation of the stack in the DFT code, 10 runs (377 atoms): 368 to 923 s each on 16 vCPUs (Intel Xeon)."]}